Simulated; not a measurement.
{"formula": "CaMg2Bi2", "space_group": "P-3m1", "property": "Seebeck coefficient against doping and temperature", "of": {"carriers": "holes"}, "method": {"name": "Boltzmann equation at a constant relaxation time, on HSE06's bands with spin–orbit coupling, as our own script fitted them to its levels and r²SCAN's", "program": "The DFT code and BoltzTraP2 26.3.1", "known_error": "In our tests on 16 doped crystals with gaps under 1 eV in r²SCAN, it missed 66 measured coefficients by 20 μV/K in the median, and nine in ten by under 70."}, "notes": ["Each mass is that of one parabolic band with as many holes and the same conductivity or Seebeck coefficient. Those are of the holes alone, and count the undoped crystal's own among them.", "The values without an axis are for grains of all orientations side by side.", "While one sign of carrier conducts, the coefficient depends on how the relaxation time changes with energy, and not on its length. The second set of values has scattering in proportion to the density of states, which in doped crystals missed measurements by more, nearly always falling short, and sometimes had the wrong sign.", "Doping only moves the Fermi level in the static crystal's bands, which is crude at 10²¹ per cm³. Phonon drag and polarons are left out, and whether the crystal can be so doped or so heated isn't calculated.", "The remaining notes are on the crystal's structure and ground state.", "The ground state's two gaps alone don't show whether spin–orbit coupling has inverted the bands.", "Without spin–orbit coupling, the gap in r²SCAN+rVV10 of a compound of Pb, Bi or Po can be far wider than the real one, as it is in PbTe and Bi₂Te₃.", "With spin–orbit coupling a gap in r²SCAN+rVV10 is usually too narrow, unless the bands are inverted, so it needn't be nearer the real one than the gap without."], "caution": "Some of these results are doubtful; see the notes after them.", "structure": {"cell": {"a": 4.735, "c": 7.652}, "sites": [["Ca", "1a", 0, 0, 0], ["Mg", "2d", "1/3", "2/3", 0.3715], ["Bi", "2d", "1/3", "2/3", 0.7591]], "relaxed_in": "r²SCAN+rVV10", "starting_structure": "a measured one from the Crystallography Open Database"}, "values": {"net_doping_per_cm3": [1e+18, 1e+19, 1e+20, 1e+21], "seebeck_coefficient_microvolt_per_K": {"300 K": [313, 155, 62, null], "600 K": [414, 258, 114, null], "900 K": [36, 287, 154, null]}, "seebeck_coefficient_with_scattering_by_density_of_states_microvolt_per_K": {"300 K": [211, 73, 33, null], "600 K": [331, 164, 65, null], "900 K": [222, 221, 94, null]}, "seebeck_coefficient_by_axis_microvolt_per_K": {"a": {"300 K": [354, 187, 67, null], "600 K": [420, 283, 121, null], "900 K": [-87, 284, 162, null]}, "c": {"300 K": [290, 130, 56, null], "600 K": [409, 232, 104, null], "900 K": [293, 291, 143, null]}}, "conductivity_over_relaxation_time_1e18_per_ohm_m_s": {"300 K": [0.13, 1.0, 7.9, null], "600 K": [0.1, 0.91, 7.8, null], "900 K": [0.33, 0.89, 7.6, null]}, "conductivity_over_relaxation_time_by_axis_1e18_per_ohm_m_s": {"a": {"300 K": [0.068, 0.68, 7.0, null], "600 K": [0.074, 0.69, 7.0, null], "900 K": [0.34, 0.75, 6.8, null]}, "c": {"300 K": [0.24, 1.8, 9.7, null], "600 K": [0.15, 1.4, 9.6, null], "900 K": [0.32, 1.2, 9.2, null]}}, "undoped_seebeck_coefficient_microvolt_per_K": {"300 K": 6, "600 K": -75, "900 K": -80}, "undoped_seebeck_coefficient_with_scattering_by_density_of_states_microvolt_per_K": {"300 K": 237, "600 K": 226, "900 K": 179}, "undoped_seebeck_coefficient_by_axis_microvolt_per_K": {"a": {"300 K": -473, "600 K": -272, "900 K": -204}, "c": {"300 K": 685, "600 K": 355, "900 K": 245}}, "undoped_conductivity_over_relaxation_time_1e18_per_ohm_m_s": {"300 K": 5.1e-05, "600 K": 0.029, "900 K": 0.32}, "undoped_conductivity_over_relaxation_time_by_axis_1e18_per_ohm_m_s": {"a": {"300 K": 4.5e-05, "600 K": 0.03, "900 K": 0.35}, "c": {"300 K": 6.3e-05, "600 K": 0.027, "900 K": 0.27}}, "undoped_carriers_of_each_sign_per_cm3": {"300 K": 210000000000000.0, "600 K": 1.5e+17, "900 K": 1.9e+18}, "fermi_level_below_the_valence_band_top_eV": {"300 K": [-0.02, 0.06, 0.21, null], "600 K": [-0.12, 0.01, 0.19, null], "900 K": [-0.18, -0.06, 0.17, null]}, "conductivity_mass_in_electron_masses": {"300 K": [0.22, 0.27, 0.36, null], "600 K": [0.29, 0.31, 0.36, null], "900 K": [0.33, 0.34, 0.37, null]}, "seebeck_mass_in_electron_masses": {"300 K": [0.24, 0.3, 0.46, null], "600 K": [0.34, 0.36, 0.46, null], "900 K": [0.4, 0.41, 0.46, null]}, "highest_power_factor_over_relaxation_time_1e10_W_per_m_K2_s": {"300 K": 3.1, "600 K": 10, "900 K": 19}, "doping_at_that_power_factor_per_cm3": {"300 K": 1e+20, "600 K": 1e+20, "900 K": 1e+20}, "seebeck_coefficient_at_that_power_factor_microvolt_per_K": {"300 K": 63, "600 K": 108, "900 K": 131}, "with_a_coefficient_of_at_least_100_microvolt_per_K": {"highest_power_factor_over_relaxation_time_1e10_W_per_m_K2_s": {"300 K": 3.0}, "doping_at_that_power_factor_per_cm3": {"300 K": 3e+19}, "seebeck_coefficient_at_that_power_factor_microvolt_per_K": {"300 K": 100}}, "gap_of_these_bands_eV": 0.51}, "ground_state": {"method": "r²SCAN+rVV10", "program": "dft", "energy_above_hull_meV_per_atom": 0, "magnetic_order": "none"}, "notes_on_the_results": {"notes": ["The bands are r²SCAN's, corrected by a fit to HSE06's own levels at 42 k-points. Near the edges the fit misses a point that is left out of it by about 6 meV, on average.", "The bands have a gap of 0.51 eV, against a gap of 0.50 eV in r²SCAN with spin–orbit coupling.", "Within 0.3 eV of their top, the valence bands have maxima at Γ (one valley) and at Γ (one valley, 0.09 eV lower).", "The sums count the calculated bands' states within 1.2 eV of the band edges, with BoltzTraP2's limit on the Fermi function's argument (fd._FD_XMAX) set to 60. For the second set, our script finds the mean squared velocity at each energy in bins of 0.005 meV, on up to eight randomly shifted k-meshes.", "BoltzTraP2 interpolated the bands from 386 k-points that symmetry leaves distinct, and misses further points near the edges by about 1 meV. As a check, the sums were repeated with those further points in the interpolation, with other random shifts. That changes the given tables of Seebeck coefficients and conductivities by 2% or less, with a coefficient's size taken as at least 86 μV/K and at most 500.", "The undoped crystal's own electrons and holes change the coefficient by 10 μV/K or more up to 10¹⁸ per cm³ at 600 K and up to 10¹⁹ at 900 K, and the second set's often at heavier doping and lower temperature too. Those values hang on the gap, and on giving electrons and holes the same relaxation time.", "The undoped values hang on the gap, and the coefficient above all on the assumption that electrons and holes have the same relaxation time. At 600 and 900 K the two sets disagree even in its sign, so the bands alone don't settle it. At 300 K they hold only for a perfect crystal, since a real one's defects can outnumber so few carriers.", "A null Seebeck coefficient at one doping is where the Fermi level would lie over 0.5 eV beyond the gap, which wasn't calculated.", "The highest power factor is sought among the dopings of 10¹⁷ to 10²¹ per cm³ that give the coefficient the carriers' own sign, and leave the Fermi level within 0.5 eV of the gap. At 300 K its coefficient is under 100 μV/K in size, so the carriers' own conduction of heat would leave a poor thermoelectric."]}, "run_times": {"this_property": ["r²SCAN single point, 2 runs (5 atoms): 6 s (75 k-points) and 9 s (288 k-points) on 4 vCPUs (Intel Xeon).", "r²SCAN single point with band energies, 2 runs (5 atoms, 75 k-points): 6 s (bands at 25 k-points) and 10 s (bands at 68 k-points) on 4 vCPUs (Intel Xeon).", "r²SCAN+SOC single point with band energies, 4 runs (5 atoms, 75 k-points): from 6 s (bands at 18 k-points) to 20 s (bands at 12 k-points) on 4 vCPUs, summing to 44 s.", "r²SCAN+SOC single point with band energies, 3 runs (5 atoms, 75 k-points): from 10 s (bands at 129 k-points) to 23 s (bands at 192 k-points) on 16 vCPUs, summing to 44 s.", "Gaussian-process model of a hybrid's correction to the bands, 3 runs: 1 to 2 s each on 4 vCPUs, summing to 5 s.", "HSE06+SOC single point with band energies, 2 runs (5 atoms, 75 k-points, light settings): 46 s (bands at 18 k-points) and 70 s (bands at 12 k-points) on 16 vCPUs (AMD EPYC).", "BoltzTraP2, band interpolation and Boltzmann transport, 2 runs (5 atoms, 5 bands): 27 s (422 irreducible k-points) and 28 s (386 irreducible k-points) on 4 vCPUs (AMD EPYC).", "BoltzTraP2, band interpolation and search for valleys (5 atoms, 5 bands, 386 irreducible k-points): 21 s on 4 vCPUs (Intel Xeon).", "Together these used 53 vCPU-minutes."]}}